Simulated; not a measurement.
{"material": "amorphous Hf₅₈Zr₄₂ oxide", "nominal_atomic_percent": {"Hf": 19.33, "O": 66.67, "Zr": 14.0}, "how_its_cells_were_made": "The learned potential PET-MAD-S 1.6 cooled 6 melts of about 100 atoms (starting temperature 4000 to 4500 K) at 88 to 99 K/ps, with its pressure corrected to DFT's, to 45% of their starting temperature, and then to 300 K in a few ps. VASP, in r²SCAN+rVV10 without spin, then relaxed each glass's atoms and volume at 0 K. Springs kept the hot anions from pairing. So fast a quench leaves more disorder than a real glass has, and the composition may really crystallise or unmix.", "cells": 6, "density": {"method": "The volume that VASP's r²SCAN+rVV10 gave after the learned potential's quench.", "known_error": "It was 4% from the measured density (root mean square) in 45 oxide glasses and dense films.", "g_per_cm3": 7.75}, "thermal_conductivity": {"method": "Calculated by the harmonic theory of Allen and Feldman, in r²SCAN+rVV10 without spin, by our plane-wave PAW DFT code. That relaxed each cell's atoms again at its volume, to 0.003 eV/Å, and found its force constants by perturbation theory, at 500 eV and Γ. They were interpolated to 4×4×4 wavevectors, with the long-ranged forces of the Born charges. A mode's diffusivity sums its couplings to the others by the heat flux, and we gave that sum's delta function a Gaussian's standard deviation of 1.1 to 1.2 meV, which is four spacings of the lower half of the modes. The modes have Bose–Einstein statistics, and the structure is frozen at every temperature. Anharmonicity, the long free paths of sound waves, any electrons' heat and a film's interfaces are left out.", "known_error": "It usually reads low, and it failed its check on films. For about 55 bulk oxide glasses at room temperature, it gave a median 0.8 of the measured value, and 0.65 to 1.1 for eight in ten. About a quarter of those were measured as diffusivities, which we multiplied by our own heat capacities. For 19 oxide and nitride films the median was 0.8 too, but that range was 0.5 to 1.6, and it predicted the changes between one laboratory's films no better than assuming none. In–Zn and In–Ga–Zn oxides read 0.45 to 0.75, and no oxide of Hf or Zr could be checked. Other temperatures are nearly unchecked, and the cold values can be much lower still, as Si₃N₄'s was at 100 K.", "numerical_tests": "In tests on three to fourteen oxide cells each, other k-points, a higher cutoff or HSE06 moved the value at 300 K by under 2%. Twice the atoms moved Al₂O₃'s by 2%, and SiO₂'s by −1 ± 8%. VASP's force constants, with our own sum, agreed within 3% in two cells.", "cautions": ["Some of these results are doubtful; see the notes after them."], "at_300_k_w_per_m_k": 0.906, "its_standard_error_over_the_cells": 0.02, "by_cell_at_300_k_w_per_m_k": {"1": 0.918, "2": 0.891, "3": 0.877, "4": 1.01, "5": 0.894, "6": 0.839}, "thermal_diffusivity_at_300_k_mm2_per_s": 0.358, "by_temperature_w_per_m_k": {"100 K": 0.434, "150 K": 0.61, "200 K": 0.743, "250 K": 0.838, "300 K": 0.906, "400 K": 0.99, "500 K": 1.04, "600 K": 1.06}, "notes_on_the_results": {"cautions": ["In cell 3, some interpolated modes away from Γ are imaginary, and are left out."]}}, "minimum_thermal_conductivity": {"method": "Cahill and Pohl's formula, for comparison, with the speeds of sound from Voigt's averages of VASP's r²SCAN+rVV10 elastic constants. For those a learned potential proposed how the ions follow a strain.", "known_error": "For about 75 oxides and nitrides, the value at 300 K was a median 1.0 times the measured one, and 0.7 to 1.6 for eight in ten. Such cells' Young's moduli average about a fifth under the measured ones, so the speeds are probably a tenth low.", "longitudinal_and_transverse_speeds_km_per_s": [5.08, 2.66], "at_300_k_w_per_m_k": 0.96, "at_high_temperature_w_per_m_k": 1.1}, "thermodynamics": {"method": "Our harmonic sums over the same r²SCAN+rVV10 modes of our DFT code, at constant volume.", "known_error": "They weren't checked against measurements. They leave out anharmonicity, expansion, the glass transition and the configurational entropy.", "heat_capacity_j_per_g_k": {"100 K": 0.132, "150 K": 0.201, "200 K": 0.256, "250 K": 0.297, "300 K": 0.326, "400 K": 0.364, "500 K": 0.385, "600 K": 0.397}, "vibrational_entropy_at_300_k_j_per_k_and_mole_of_atoms": 19.6, "zero_point_energy_mev_per_atom": 67.9}, "vibrations": {"method": "Our sums over the same harmonic r²SCAN+rVV10 modes and Allen–Feldman diffusivities of our DFT code, with the cells pooled. A participation ratio is 1 where all atoms share a mode's energy equally.", "known_error": "They weren't checked against measurements. In four cells of various glasses, VASP's wavenumbers agreed within about 5 cm⁻¹ (root mean square). So small a cell describes the lowest band poorly, and overstates a localised mode's participation ratio.", "columns": ["per cent of the modes", "their mean diffusivity in mm²/s", "per cent of the conductivity at 300 K", "their mean participation ratio at Γ", "per cent of the infrared intensity at Γ, by the Born charges of every cell"], "by_wavenumber_per_cm": {"0 to 50": [1.5, 0.962, 5.3, 0.19, 0.1], "50 to 100": [7.0, 0.521, 13.2, 0.24, 0.8], "100 to 150": [9.7, 0.415, 14.4, 0.26, 1.4], "150 to 200": [8.7, 0.384, 11.7, 0.34, 3.3], "200 to 250": [8.7, 0.313, 9.1, 0.38, 6.7], "250 to 300": [7.8, 0.297, 7.4, 0.38, 10.8], "300 to 350": [7.5, 0.303, 6.9, 0.39, 15.0], "350 to 400": [7.0, 0.334, 6.6, 0.37, 17.2], "400 to 450": [7.2, 0.328, 6.2, 0.36, 13.3], "450 to 500": [7.2, 0.309, 5.4, 0.35, 9.8], "500 to 550": [6.6, 0.297, 4.4, 0.32, 6.8], "550 to 600": [5.8, 0.298, 3.5, 0.31, 6.3], "600 to 650": [4.2, 0.27, 2.1, 0.27, 3.2], "650 to 700": [3.3, 0.291, 1.6, 0.29, 1.6], "700 to 750": [3.7, 0.26, 1.4, 0.26, 1.3], "750 to 800": [2.8, 0.174, 0.6, 0.17, 1.3], "800 to 850": [1.2, 0.073, 0.1, 0.06, 0.8], "850 to 900": [0.2, 0.063, 0.0, 0.02, 0.3]}}, "dielectric_response": {"method": "Perturbation theory in r²SCAN+rVV10 by our DFT code, on a shifted 2×2×2 mesh, with the ions' part from the harmonic modes at Γ. One soft mode can dominate that part in a cell, so these are medians over every cell.", "known_error": "These weren't themselves checked against measurements. In 356 oxide cells both constants were a median 2% above those of a method in VASP, whose static constant erred by about 25% against measured oxides. That one was 1.6 to 1.8 times too high for five of nine films with much La or Zr, and only 0.4 to 0.6 of the four highest measured constants, those of Nb₂O₅, SrTa₂O₆, LaLuO₃ and a bismuth borate.", "electronic_dielectric_constant": 4.46, "static_dielectric_constant": 20.6, "mean_born_charges_e": {"Hf": 5.01, "O": -2.52, "Zr": 5.1}}, "run_times": ["r²SCAN+rVV10 relaxation, perturbation theory with a field and Allen–Feldman sums in our DFT code, 6 runs (99 to 102 atoms): 669 to 1,069 s each on 16 vCPUs (AMD EPYC)."]}